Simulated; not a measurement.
{"formula": "Ba2CaCu2HgO6", "space_group": "P4/mmm", "property": "Bader charges", "method": {"name": "r²SCAN+U (U = 3 eV on Cu), with Bader's analysis of the density", "program": "our DFT code", "known_error": "In our tests on over 100 crystals, our DFT code's and VASP's mean charges of an element differed by 0.01 e in the median, and by about 0.3 e at most, in perchlorates, where our DFT code's match a calculation with all the electrons."}, "notes": ["Sites are numbered by element in the order of the structure's list, and are given only where an element's atoms differ by 0.05 e or more.", "A Bader charge is not an oxidation state: in a salt it's usually smaller, and in an alloy it also counts how the atoms share the space.", "Our own script averages the atoms' charges, and gives any maximum of the density on a bond between two like atoms of a non-metal or metalloid to those atoms.", "The values leave out spin–orbit coupling.", "The remaining notes are on the crystal's structure and ground state.", "In our tests on ten oxides and oxychlorides of divalent Cu, the gap in r²SCAN with a U missed measured ones by 0.4 eV on average, and was from 1.0 too narrow to 0.4 too wide.", "r²SCAN+U can choose the wrong magnetic order, or give one to a crystal that really has none."], "values": {"mean_charges_e": {"Ba": 1.55, "Ca": 1.58, "Cu": 1.05, "Hg": 0.67, "O": -1.24}, "charges_of_unlike_sites_e": {"O1": -1.16, "O2": -1.28}, "mean_basin_volumes_Å3": {"Ba": 24.0, "Ca": 11.1, "Cu": 10.5, "Hg": 31.8, "O": 13.4}}, "structure": {"cell": {"a": 3.874, "c": 12.791}, "sites": [["Ba", "2g", 0, 0, 0.2704], ["Ca", "1a", 0, 0, 0], ["Cu", "2h", 0.5, 0.5, 0.1178], ["Hg", "1d", 0.5, 0.5, 0.5], ["O", "2h", 0.5, 0.5, 0.3457], ["O", "4i", 0, 0.5, 0.1215]], "relaxed_in": "r²SCAN+U (U = 3 eV on Cu)", "starting_structure": "a calculated one from the Materials Project"}, "ground_state": {"method": "r²SCAN+U", "program": "our DFT code", "energy_above_hull_meV_per_atom": 2, "magnetic_order": "antiferromagnetic"}, "run_times": {"this_property": ["Our DFT code, r²SCAN+U single point with Bader charges (24 atoms, 100 k-points, spin-polarised): 16 s on 16 vCPUs (AMD EPYC)."]}}